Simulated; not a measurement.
{"formula": "YCoNi", "space_group": "Imma", "property": "magnetocrystalline anisotropy and orbital moments", "method": {"name": "r²SCAN with spin–orbit coupling, in the projected form, by second variation, summed by tetrahedra, without the spins' canting", "program": "dft", "known_error": "On 20 ferromagnetic metals in our tests, given their measured structures and orders, it had the measured easy direction for 16 and the anisotropy constant within a factor of two for 10, but another order can reverse its sign. r²SCAN has no unique form for spins that can tilt. On 60 random magnets with small cells, in the DFT code but with smearing, older PAW data and coarser k-meshes, the spin–orbit part in its multicollinear form, which we trust less, differed from the projected form's by a median of 21%, and had the other sign for 6."}, "notes": ["The anisotropy is for 0 K, and includes the dipolar energy. We haven't tested the orbital moments against measurements.", "The remaining notes are on the crystal's structure and ground state.", "r²SCAN puts the magnetic metals Cr, Fe and Co too low in energy beside many of their compounds, so one that has been made can seem unstable, most of all where that element is among its competing phases.", "r²SCAN can give a metal moments that are too large, or that the real one lacks, and can choose the wrong order."], "caution": "The crystal's structure or ground state is in some doubt; see the notes after the results.", "values": {"anisotropy_constant_MJ_per_m3": 0.26, "anisotropy_energy_meV_per_magnetic_atom": 0.073, "easy_axis": "[0 1 0.85]", "hard_axis": "a", "direction_is_clear_of_the_k_point_error": true, "orbital_moments_μB": {"spins along [0 1 0.85]": {"Y": -0.001, "Co": 0.075, "Ni": 0.027}, "spins along [0 1 −0.58]": {"Y": -0.003, "Co": 0.072, "Ni": 0.019}}}, "structure": {"cell": {"a": 4.876, "b": 5.143, "c": 7.337}, "sites": [["Y", "4e", 0, 0.25, 0.6199], ["Co", "4c", 0.25, 0.25, 0.25], ["Ni", "4a", 0, 0, 0]], "relaxed_in": "r²SCAN", "starting_structure": "a calculated one from the Materials Project"}, "ground_state": {"method": "r²SCAN", "program": "dft", "energy_above_hull_meV_per_atom": 60, "magnetic_order": "antiferromagnetic"}, "notes_on_the_results": {"notes": ["In the calculated order, spins are parallel out to 2.44 Å, and opposed in half of the Co–Co pairs at 4.48 Å and in none at 4.88 Å. The real crystal's pattern can be another.", "Spin–orbit coupling is added to the collinear state by second variation. In r²SCAN the spin moments within atomic spheres are Y ±0.09; Co ±1.57; Ni ±0.27 and 0.00 μB.", "The easiest direction is [0 1 0.85]. Spins along [0 1 −0.58] cost 0.073 meV per magnetic atom more, and along a, the hardest, 0.076. The barrier between the first two is K = 0.256 MJ/m³, to within about 0.021 from the k-points and how they are summed. The order has less symmetry than the crystal, and this is for the domain whose spins are reversed by the shortest step along [1 1 −1] and kept by that along [111].", "In meV per magnetic atom, the energy along [0 1 −0.58] less that along [0 1 0.85] is made of +0.048 from spin–orbit coupling in second variation with smearing, +0.012 from removing the smearing and +0.013 from the dipolar fields between the atoms (without a sample's shape). Half the change in each element's spin–orbit energy is Y +0.002, Co +0.014, Ni +0.029. That splits what two elements cause together equally between them, and would add up to the first part if second order were exact.", "Orbital moments are means over a site's atoms, projected on orthogonalised (Löwdin) atomic orbitals, in second variation, and positive where parallel to the atom's spin.", "The dipolar part is summed over the spin density of the run without spin–orbit coupling. It leaves out each atom's field on itself, taking an atom to be all the points that lie nearest to it. With touching spheres as the atoms, it would be +0.012 meV per magnetic atom, in place of +0.013.", "In its projected form, r²SCAN sees the spin density only along the direction that is being tested, so a tilt of the spins away from that direction has no exchange field. Symmetry lets the spins cant when they lie along some of these directions. The projected form leaves out the energy of that canting, which can exceed the whole anisotropy, and reverse its sign.", "The finest k-mesh has 1,920 points. The directions' energies are summed on it by tetrahedra, which have no smearing but converge more slowly with the k-mesh. The density, the spin and orbital moments and the elements' shares have a Gaussian smearing of 0.1 eV. The PAW data and the cutoff, of 561 eV, are the defaults of the DFT code.", "The remaining notes are on the crystal's structure and ground state.", "In its magnetic order, a distortion strains the crystal by up to 1.1% and shifts atoms by up to 0.02 Å, which is averaged out in the structure that is given."]}, "run_times": {"this_property": ["r²SCAN single point (12 atoms, 240 k-points, spin-polarised): 55 s on 8 vCPUs (Intel Xeon).", "NumPy and SciPy, dipolar sum over the spin density: 6 s on 8 vCPUs (Intel Xeon).", "r²SCAN single point with force-theorem magnetic anisotropy, continued from the converged state (12 atoms, 240 k-points, 1,920-point k-mesh for the non-self-consistent bands, spin-polarised): 7.2 min on 8 vCPUs (Intel Xeon).", "Together these used 66 vCPU-minutes."]}}